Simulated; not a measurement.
{"formula": "Fe5Pt4Au", "space_group": "P4/mmm", "property": "Bader charges", "method": {"name": "r²SCAN, with Bader's analysis of the density", "program": "our DFT code", "known_error": "In our tests on over 100 crystals, our DFT code's and VASP's mean charges of an element differed by 0.01 e in the median, and by about 0.3 e at most, in perchlorates, where our DFT code's match a calculation with all the electrons."}, "notes": ["Sites are numbered by element in the order of the structure's list, and are given only where an element's atoms differ by 0.05 e or more.", "A Bader charge is not an oxidation state: in a salt it's usually smaller, and in an alloy it also counts how the atoms share the space.", "Our own script averages the atoms' charges, and gives any maximum of the density on a bond between two like atoms of a non-metal or metalloid to those atoms.", "Electrons between the atoms, as in an electride, count as an atom's unless the density has a maximum there.", "The values leave out spin–orbit coupling.", "The remaining notes are on the crystal's structure and ground state.", "r²SCAN puts the magnetic metals Cr, Fe and Co too low in energy beside many of their compounds, so one that has been made can seem unstable, most of all where that element is among its competing phases.", "r²SCAN can give a metal moments that are too large, or that the real one lacks, and can choose the wrong order."], "caution": "The crystal's structure or ground state is in some doubt; see the notes after the results.", "values": {"mean_charges_e": {"Fe": 0.75, "Pt": -0.78, "Au": -0.62}, "charges_of_unlike_sites_e": {"Fe1": 0.78, "Fe2": 0.78, "Fe3": 0.71}, "mean_basin_volumes_Å3": {"Fe": 10.3, "Pt": 17.8, "Au": 18.5}}, "structure": {"cell": {"a": 2.736, "c": 18.845}, "sites": [["Fe", "1a", 0, 0, 0], ["Fe", "2g", 0, 0, 0.1973], ["Fe", "2g", 0, 0, 0.3937], ["Pt", "2h", 0.5, 0.5, 0.0986], ["Pt", "2h", 0.5, 0.5, 0.296], ["Au", "1d", 0.5, 0.5, 0.5]], "relaxed_in": "r²SCAN", "starting_structure": "a calculated one from the Alexandria database"}, "ground_state": {"method": "r²SCAN", "program": "our DFT code", "energy_above_hull_meV_per_atom": 28, "magnetic_order": "ferromagnetic", "kind_of_order_is_decided_in_this_method": false}, "notes_on_the_results": {"notes": ["The remaining notes are on the crystal's structure and ground state.", "The magnetic order is undecided, since the lowest states are too close to rank with confidence."]}, "run_times": {"this_property": ["Our DFT code, r²SCAN single point with Bader charges (10 atoms, 676 k-points, spin-polarised): 29 s on 16 vCPUs (AMD EPYC)."]}}